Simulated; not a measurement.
{"material": "amorphous Si₈₈K₁₂ oxide", "nominal_atomic_percent": {"K": 4.26, "O": 64.54, "Si": 31.21}, "how_its_cells_were_made": "The learned potential PET-MAD-S 1.6 cooled 6 melts of about 100 atoms (starting temperature 4000 to 4500 K) at 89 to 99 K/ps, with its pressure corrected to DFT's, to 45% of their starting temperature, and then to 300 K in a few ps. VASP, in r²SCAN+rVV10 without spin, then relaxed each glass's atoms and volume at 0 K. Springs kept the hot anions from pairing. So fast a quench leaves more disorder than a real glass has, and the composition may really crystallise or unmix.", "cell": "Number 4 of 6. One cell's values scatter about the glass's.", "atoms_in_the_cell": {"K": 4, "O": 64, "Si": 31}, "structure": {"method": "A learned potential's quench, last relaxed in r²SCAN+rVV10 by our DFT code.", "cubic_cell_side_angstrom": 11.519, "positions_angstrom": {"K": [[10.47, 1.45, 4.7], [9.2, 2.79, 8.06], [1.86, 2.37, 8.31], [8.46, 4.3, 4.25]], "O": [[10.08, 1.75, 11.4], [3.36, 9.79, 7.91], [1.58, 1.32, 3.95], [7.8, 0.25, 3.86], [4.34, 7.98, 4.51], [3.45, 4.65, 0.17], [8.14, 8.29, 6.69], [4.86, 10.2, 5.74], [7.4, 3.56, 0.67], [2.24, 4.08, 6.22], [6.01, 5.51, 11.25], [11.42, 8.31, 5.83], [4.09, 3.03, 4.66], [6.12, 5.46, 8.01], [4.13, 11.3, 0.88], [7.63, 10.9, 6.19], [10.94, 7.1, 10.37], [10.66, 10.76, 6.67], [0.31, 10.52, 4.34], [8.35, 2.01, 5.83], [8.09, 0.67, 9.9], [4.06, 0.7, 7.44], [0.14, 5.64, 5.7], [7.24, 3.93, 9.52], [2.71, 10.95, 10.32], [0.31, 2.13, 1.83], [4.99, 2.65, 0.96], [10.81, 9.18, 8.75], [9.61, 10.58, 11.27], [0.76, 3.73, 4.02], [6.3, 2.85, 3.15], [4.41, 1.0, 3.14], [8.77, 8.11, 0.06], [2.21, 7.24, 5.84], [2.6, 10.64, 3.01], [4.65, 3.88, 9.64], [4.65, 3.73, 7.15], [8.73, 5.54, 11.05], [6.18, 2.22, 8.19], [7.02, 10.05, 10.97], [1.15, 10.94, 8.31], [2.65, 3.2, 2.22], [11.37, 3.09, 6.51], [6.83, 8.92, 4.58], [4.44, 7.31, 7.11], [5.9, 1.25, 5.28], [6.32, 7.99, 8.69], [9.73, 0.55, 2.13], [5.11, 10.0, 3.02], [7.16, 1.04, 1.43], [4.18, 5.52, 5.2], [9.45, 3.13, 2.31], [9.4, 9.54, 4.75], [0.55, 6.95, 7.96], [10.49, 0.37, 9.14], [8.08, 10.08, 1.83], [8.26, 9.77, 8.77], [6.07, 11.09, 8.59], [2.45, 11.09, 5.7], [4.25, 6.48, 9.64], [8.77, 7.18, 9.02], [2.76, 1.92, 11.46], [1.63, 8.64, 9.65], [4.69, 1.08, 10.04]], "Si": [[5.8, 3.84, 8.45], [10.86, 9.74, 5.39], [7.86, 8.28, 8.28], [3.79, 7.01, 5.67], [3.45, 3.14, 0.82], [7.3, 10.8, 9.56], [1.34, 2.63, 2.98], [9.3, 6.97, 10.54], [5.27, 9.29, 4.46], [4.07, 11.1, 2.47], [0.7, 4.08, 5.64], [8.37, 9.65, 0.3], [3.59, 0.55, 11.08], [5.27, 6.79, 8.37], [0.23, 7.92, 9.21], [4.55, 5.18, 10.6], [9.6, 0.5, 10.51], [1.76, 11.27, 4.24], [0.7, 7.01, 6.33], [5.26, 0.97, 8.53], [5.2, 2.05, 4.07], [6.51, 2.54, 1.53], [7.37, 4.62, 10.96], [10.22, 2.02, 1.54], [7.47, 0.81, 5.37], [3.7, 10.81, 6.68], [11.08, 10.68, 8.23], [2.26, 10.03, 9.09], [8.18, 0.11, 2.32], [7.99, 9.45, 5.56], [3.82, 4.08, 5.85]]}}, "density": {"method": "The volume that VASP's r²SCAN+rVV10 gave after the learned potential's quench.", "known_error": "It was 4% from the measured density (root mean square) in 45 oxide glasses and dense films.", "caution": "Some of these results are doubtful; see the notes after them.", "g_per_cm3": 2.23, "notes_on_the_results": {"caution": ["In this cell, 10% of the volume lies over 2.2 Å from any atom, where another cell of this glass has 4%. Such holes can put the density, the conductivity and the dielectric constants far under a dense film's."]}}, "thermal_conductivity": {"method": "Calculated by the harmonic theory of Allen and Feldman, in r²SCAN+rVV10 without spin, by our plane-wave PAW DFT code. That relaxed the cell's atoms again at its volume, to 0.003 eV/Å, and found its force constants by perturbation theory, at 500 eV and Γ. They were interpolated to 4×4×4 wavevectors, with the long-ranged forces of the Born charges. A mode's diffusivity sums its couplings to the others by the heat flux, and we gave that sum's delta function a Gaussian's standard deviation of 1.5 meV, which is four spacings of the lower half of the modes. The modes have Bose–Einstein statistics, and the structure is frozen at every temperature. Anharmonicity, the long free paths of sound waves, any electrons' heat and a film's interfaces are left out.", "known_error": "It usually reads low, and it failed its check on films. For about 55 bulk oxide glasses at room temperature, it gave a median 0.8 of the measured value, and 0.65 to 1.1 for eight in ten. About a quarter of those were measured as diffusivities, which we multiplied by our own heat capacities. For 19 oxide and nitride films the median was 0.8 too, but that range was 0.5 to 1.6, and it predicted the changes between one laboratory's films no better than assuming none. In–Zn and In–Ga–Zn oxides read 0.45 to 0.75, and no oxide of Hf or Zr could be checked. Other temperatures are nearly unchecked, and the cold values can be much lower still, as Si₃N₄'s was at 100 K.", "at_300_k_w_per_m_k": 0.753, "along_x_y_and_z_at_300_k_w_per_m_k": [0.759, 0.729, 0.77], "by_temperature_w_per_m_k": {"100 K": 0.358, "150 K": 0.507, "200 K": 0.614, "250 K": 0.693, "300 K": 0.753, "400 K": 0.837, "500 K": 0.89, "600 K": 0.926}}, "dielectric_response": {"method": "Perturbation theory in r²SCAN+rVV10 by our DFT code, on a shifted 2×2×2 mesh, with the ions' part from the harmonic modes at Γ. One soft mode can dominate that part in a cell.", "known_error": "These weren't themselves checked against measurements. In 356 oxide cells both constants were a median 2% above those of a method in VASP, whose static constant erred by about 25% against measured oxides. That one was 1.6 to 1.8 times too high for five of nine films with much La or Zr, and only 0.4 to 0.6 of the four highest measured constants, those of Nb₂O₅, SrTa₂O₆, LaLuO₃ and a bismuth borate.", "electronic_dielectric_constant": 2.13, "static_dielectric_constant": 4.43, "mean_born_charges_e": {"K": 1.15, "O": -1.59, "Si": 3.13}}, "run_times": ["r²SCAN+rVV10 relaxation, perturbation theory with a field and Allen–Feldman sums in our DFT code (99 atoms): 618 s on 16 vCPUs (AMD EPYC)."]}